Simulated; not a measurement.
{"formula": "BaY2Te4", "space_group": "Pnma", "property": "self-trapping of a carrier as a small polaron", "of": {"carrier": "electron"}, "method": {"name": "r²SCAN+rVV10 supercell at one k-point, searched from several distortions in PBEsol, with the carrier's self-interaction avoided by taking its energy from an orbital of the distorted, neutral cell and its forces from a run with a twentieth of it", "program": "VASP 6.6.1, with our DFT code for the permittivities", "known_error": "In 34 cases in oxides and halides, of which only three were free holes, it agreed with measurement on whether a carrier traps itself."}, "notes": ["A starting distortion around a single atom was calculated for Y and Ba, and for no other element.", "Only a few of the crystal's bonds and sites were distorted, so a trap elsewhere isn't ruled out.", "The values leave out spin–orbit coupling.", "The remaining notes are on the crystal's structure and ground state.", "Without spin–orbit coupling, a narrow gap in r²SCAN+rVV10 of a compound of Sb, Te, Hg or Tl can be too wide as well as too narrow.", "With spin–orbit coupling a gap in r²SCAN+rVV10 is usually too narrow, so it needn't be nearer the real one than the gap without."], "caution": "The crystal's structure or ground state is in some doubt; see the notes after the results.", "values": {"trapping_energy_eV": 0.0}, "structure": {"cell": {"a": 13.708, "b": 4.458, "c": 16.193}, "sites": [["Ba", "4c", 0.2385, 0.25, 0.1695], ["Y", "4c", 0.059, 0.25, 0.3906], ["Y", "4c", 0.0815, 0.25, 0.9036], ["Te", "4c", 0.0914, 0.25, 0.5765], ["Te", "4c", 0.2956, 0.25, 0.8387], ["Te", "4c", 0.3723, 0.25, 0.5292], ["Te", "4c", 0.4726, 0.25, 0.284]], "relaxed_in": "r²SCAN+rVV10", "starting_structure": "a measured one from the Crystallography Open Database"}, "ground_state": {"method": "r²SCAN+rVV10", "program": "our DFT code", "energy_above_hull_meV_per_atom": 0, "magnetic_order": "none"}, "notes_on_the_results": {"notes": ["The supercell has 84 atoms, and its images lie 13.4 Å apart. In that cell, at one mean-value k-point, away from Γ, VASP relaxed three starting distortions with PBEsol, in which none bound the electron, and then the likeliest of them with r²SCAN+rVV10. In r²SCAN+rVV10, at that k-point, the undistorted cell's lowest empty orbital is 71% on Y, 18% on Ba and 11% on Te, counting only what lies within spheres about the atoms, which would miss much of it if it is s-like.", "No self-trapped electron was found. From the likeliest starting structure it spread too far to count as localised in both functionals, even when the forces that it exerts on the atoms were artificially increased. So the trapping energy is given as 0. A large polaron, wider than the cell, isn't ruled out.", "The remaining notes are on the crystal's structure and ground state.", "The ground state's band edges weren't searched for again with spin–orbit coupling, so its gap with that may be too wide."]}, "run_times": {"this_property": ["Our DFT code, r²SCAN single point (28 atoms, 12 k-points): 37 s on 4 vCPUs (AMD EPYC).", "Our DFT code, r²SCAN single point (28 atoms, 60 k-points): 29 s on 16 vCPUs (AMD EPYC).", "Our DFT code, r²SCAN single point with band energies, 2 runs (28 atoms, 12 k-points): 16 s (bands at 7 k-points) and 62 s (bands at 76 k-points) on 16 vCPUs (AMD EPYC).", "Our DFT code, r²SCAN DFPT Γ-point phonons, permittivity and Born charges with their ground state (28 atoms, 24 k-points, further k-points of its own for the field's response): 13 s on one H100 GPU."]}}